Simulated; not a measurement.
{"formula": "CdS", "space_group": "F-43m", "property": "large polarons", "method": {"name": "r²SCAN, by Fröhlich's model and Feynman's solution of it, from the band masses, the Born charges and the vibrations at Γ", "program": "dft", "known_error": "In our tests on six simple semiconductors and halides, the electrons' coupling lay within 20% of the value that follows from measurements in five (listed by Devreese, arXiv:cond-mat/0004497) and was half of it in CuCl (whose measured phonon we took from memory), and holes, edges of d or f bands and compounds of Pb, Bi or Po weren't tested."}, "notes": ["Masses are in electron masses, at the polar phonons' energy from each band edge, and α is the Fröhlich coupling. The model leaves out short-range forces, which can trap a carrier whatever its α.", "The remaining notes are on the crystal's structure and ground state.", "The gap in r²SCAN is typically 20 to 30% too narrow, by our tests."], "structure": {"cell": {"a": 5.878}, "sites": [["Cd", "4a", 0, 0, 0], ["S", "4c", 0.25, 0.25, 0.25]], "relaxed_in": "r²SCAN", "starting_structure": "a measured one from the Crystallography Open Database"}, "values": {"electron_frohlich_coupling": 0.548, "electron_polaron_binding_meV": 20, "electron_polaron_mass_m_e": 0.17, "hole_frohlich_coupling": 1.24, "hole_polaron_binding_meV": 46, "hole_polaron_mass_m_e": 1.2, "mean_longitudinal_polar_phonon_meV": 36}, "ground_state": {"method": "r²SCAN", "program": "dft", "energy_above_hull_meV_per_atom": 0, "magnetic_order": "none"}, "notes_on_the_results": {"notes": ["ε∞ is 5.50 and ε₀ is 9.09, and 1/ε∞ − 1/ε₀, as a mean over directions, is 0.0719. The longitudinal polar modes that screen most lie at about 36 meV.", "Electrons, at Γ: the conductivity mass is 0.16, and α uses ⟨√m⟩² = 0.16. Summed over the polar modes, α is 0.55, and with a mean phonon of 36 meV the length √(ħ/2mω) is 26.0 Å. The polaron is bound by 20.1 meV, and its mass is 0.17.", "Holes, at Γ: the conductivity mass is 0.91, and α uses ⟨√m⟩² = 0.80, over 3 bands. Summed over the polar modes, α is 1.24, and with a mean phonon of 36 meV the length √(ħ/2mω) is 11.5 Å. The polaron is bound by 45.9 meV, and its mass is 1.2. By direction and band, the masses run from about 0.14 to 2.9 or more, so one mass stands for them only roughly."]}, "run_times": {"this_property": ["r²SCAN DFPT Γ-point phonons, permittivity and Born charges with their ground state (2 atoms, 7×7×7 k-mesh, 8×8×8 k-mesh for the field's response in a reduced basis): 30 s on 4 vCPUs (AMD EPYC).", "r²SCAN single point with band energies (2 atoms, 6×6×6 k-mesh, bands at 49 k-points): 2 s on 4 vCPUs (AMD EPYC).", "Together these used 2.1 vCPU-minutes."]}}